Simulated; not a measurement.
{"material": "amorphous SiO₂/largely crystalline HfO₂ with an oxide layer of 50% Gd and 50% P", "family": "dipole layers between amorphous silica and largely crystalline hafnia", "design": {"dopant": "P", "codopant": "Gd", "share": 50}, "added_cations_1e14_per_cm2": {"Gd": 3.63, "P": 3.63}, "method": "Learned potentials made this structure. NEP89 quenched the two films, and PET-MAD relaxed them, and then, with every mass set to 25 u, melted the middle of the stack at 5000 K, held it at 3200 K for 4.5 ps, cooled it to 1400 K in 9 ps and then to 100 K, and relaxed it. r²SCAN in VASP at 420 eV (PAW, Γ point, dipole correction) then relaxed it for up to 12 steps, towards 0.12 eV/Å. Atoms tagged 0 stayed where the potentials put them, and those tagged 2 moved as one body. A threshold shift is the vacuum step of a blank, which is the same stack with a layer of HfO₂, less this stack's. The learned potential is poor for open 4f shells, so it melted Y in place of Gd, and only the DFT relaxation tells the two apart. There Gd is trivalent, with its 4f electrons held in the core, so their levels are left out of the gap. In trials with P alone, no chain of bonds joined the silica to the hafnia in 3 of 16 cells. The shift of such a cell is that of two separate faces with the oxide between them, and not of a bonded gate stack. Our DFT code has no PAW file of Eu, Gd or Yb with 4f in the core, so VASP calculated these cells. The undoped ones are our DFT code's.", "check_against_measurements": "This method missed its check: for six elements, differences between mean shifts were 0.32 V off, where 0.25 was allowed and predicting no change gives 0.44. That supports a large change's direction, and not its size. The other quantities are unchecked. Measured with Gd alone, in other stacks: about −0.35 V from a cap of unknown dose, though +0.11 V without the gate's silicon overlayer (Caraveo-Frescas et al., Applied Physics Letters, 2012). No measured shift was compared for P.", "limits": "There is no silicon channel, gate metal or fixed charge, and the layer was put at the interface by hand. The potentials have no explicit long-range electrostatics. PET-MAD's energies favour large dipoles more than r²SCAN's do, so it probably exaggerates differences between layers. The slab's free faces can set its gap. The melt's height is fixed by an assumed volume for each oxide, which the added thickness mostly repeats.", "note": "This is one small glass. Its step scatters from glass to glass by 0.6 to 1.2 V, depending on the layer, so only the mean of many is a prediction. A state's shares are of its weight inside VASP's PAW spheres, and another division would give other shares.", "zero_of_the_shifts": "The blank only adds HfO₂ to HfO₂, which should shift nothing, yet its vacuum step lies 0.26 ± 0.05 V from that of the stack with no layer, for an unknown cause. So the zero of these shifts is unsure by about that much, and those from the blank were mostly more negative than the measured ones.", "threshold_shift_of_all_cells_V": {"mean": -0.364, "standard_error": 0.089, "cells": 127, "mean_from_the_stack_with_no_layer": -0.092}, "r2SCAN": {"vacuum_step_hafnia_less_silica_eV": -1.439, "slab_gap_eV": 4.187, "highest_filled_state_shares": {"O": 0.89, "Si": 0.0, "Hf": 0.09, "P": 0.0, "Gd": 0.02}, "lowest_empty_state_shares": {"O": 0.14, "Si": 0.0, "Hf": 0.86, "P": 0.0, "Gd": 0.0}, "threshold_shift_V": -0.241, "largest_force_left_eV_per_angstrom": 0.193, "dopants": {"Gd": {"effective_coordination_number": 4.99, "oxygen_bond_angstrom": 2.263, "share_of_its_oxygens_on_Si": 0.32, "share_of_its_oxygens_on_Hf": 0.47}, "P": {"effective_coordination_number": 3.92, "oxygen_bond_angstrom": 1.535, "share_of_its_oxygens_on_Si": 0.25, "share_of_its_oxygens_on_Hf": 0.5}}, "Si_O_Si_bridges": 41, "oxygens_on_one_Si": 14, "O_O_bonds": 0}, "structure_from_the_learned_potentials": {"cell_angstrom": [10.5, 10.5, 30.0], "elements": "O O Si O O Si O Si Si O O O Si O O O O O O O O O O Si O O O O O Si Si O Si Si O O O O Si O O O O Si Si O Si Si Si O O Si Si O Si O O O Si O O O Si O Si O O Si O O O Si O O Hf O O O Hf O Hf O O O O O O Hf O O Hf O O O O O Hf O Hf O Hf O Hf O Hf Hf O Hf Hf Hf O Hf O O Hf O O Hf O Hf O Hf O O O O O O O O Hf Hf O Hf O O O O Hf O Hf O O O O O O P O O O Gd P O O O P Gd P O O Gd O O O O O Gd", "tags": "101110010000011110111100011001100101111000100010100000101101001000011010121221211211122112111121122211222212222121212122112212211112111222211212111111111111111111111111", "positions_angstrom": [[6.902, 8.092, 11.701], [4.267, 9.809, 8.84], [2.237, 0.065, 13.601], [3.539, 0.777, 17.182], [0.82, 0.76, 13.971], [1.011, 0.326, 6.793], [6.202, 9.382, 6.92], [7.803, 0.593, 11.935], [4.406, 6.244, 7.261], [1.91, 1.123, 5.691], [3.037, 5.492, 7.652], [6.726, 3.792, 5.232], [10.164, 8.204, 6.68], [0.84, 6.114, 10.201], [8.807, 0.607, 13.177], [1.84, 9.453, 12.516], [9.67, 4.02, 10.671], [7.624, 4.59, 7.65], [2.458, 8.677, 10.237], [6.34, 0.05, 12.404], [3.185, 1.26, 13.14], [2.752, 0.93, 10.28], [8.337, 10.475, 7.91], [10.288, 6.881, 9.221], [7.386, 8.302, 8.959], [1.72, 3.83, 9.363], [8.354, 10.023, 10.818], [5.408, 3.419, 7.514], [9.9, 5.67, 8.215], [2.792, 8.332, 11.831], [5.854, 8.995, 12.626], [10.489, 1.35, 7.498], [3.357, 1.663, 6.218], [0.777, 4.52, 10.549], [8.288, 2.269, 6.578], [9.609, 2.027, 15.338], [1.622, 4.106, 11.874], [5.896, 8.652, 14.248], [7.964, 8.447, 10.486], [9.252, 4.658, 5.728], [2.946, 2.609, 7.499], [0.332, 9.541, 6.067], [4.372, 8.773, 12.078], [2.288, 4.052, 7.827], [7.985, 3.82, 6.26], [8.599, 2.178, 9.214], [8.269, 3.192, 10.388], [4.647, 9.438, 7.299], [2.766, 10.079, 9.414], [0.233, 6.815, 6.045], [1.908, 10.267, 8.017], [6.268, 4.406, 8.503], [8.918, 1.454, 7.816], [4.84, 5.424, 5.896], [2.872, 2.296, 17.194], [10.433, 8.205, 8.294], [2.55, 6.899, 12.501], [6.851, 3.995, 9.979], [7.622, 9.087, 7.573], [9.207, 7.397, 10.386], [4.16, 0.255, 6.446], [5.475, 5.844, 8.47], [9.807, 0.688, 14.388], [4.175, 7.852, 7.052], [10.364, 5.351, 6.683], [8.543, 8.26, 6.52], [1.026, 4.237, 6.826], [4.904, 3.771, 15.278], [6.066, 2.665, 15.309], [4.233, 2.712, 5.302], [7.747, 2.174, 11.544], [5.255, 3.833, 5.917], [5.725, 6.302, 18.892], [6.65, 0.755, 24.708], [6.618, 2.706, 20.57], [6.653, 4.254, 24.718], [1.398, 0.753, 24.708], [8.394, 9.764, 19.743], [2.694, 9.495, 24.339], [9.112, 0.476, 17.445], [6.907, 5.934, 20.61], [9.42, 2.502, 22.949], [5.708, 0.758, 21.067], [2.826, 7.67, 20.793], [5.493, 9.444, 19.154], [9.091, 7.754, 24.76], [6.698, 6.001, 22.756], [6.752, 5.806, 17.245], [5.538, 4.323, 21.104], [6.694, 9.504, 22.751], [1.702, 5.858, 20.654], [0.31, 0.744, 21.17], [3.046, 9.368, 18.898], [5.451, 7.704, 21.089], [6.699, 2.511, 22.754], [1.718, 7.705, 17.074], [9.76, 0.822, 19.433], [1.446, 5.999, 22.756], [2.696, 2.498, 24.342], [6.65, 7.756, 24.709], [6.746, 9.365, 20.715], [7.472, 4.017, 17.633], [7.946, 9.501, 24.335], [4.166, 9.497, 22.949], [0.032, 0.752, 23.235], [7.947, 2.5, 24.338], [4.617, 8.489, 16.509], [7.947, 6.001, 24.341], [2.695, 5.996, 24.344], [0.032, 7.751, 23.235], [3.84, 7.748, 24.766], [4.259, 0.689, 19.261], [3.844, 4.247, 24.768], [8.22, 2.045, 19.5], [5.28, 7.749, 23.238], [0.255, 7.655, 21.021], [4.169, 5.999, 22.955], [2.737, 9.421, 16.714], [1.398, 7.748, 24.711], [0.035, 4.252, 23.239], [1.376, 2.295, 16.497], [1.73, 9.462, 20.655], [9.091, 0.749, 24.76], [9.418, 9.503, 22.943], [7.97, 7.668, 20.918], [3.839, 0.743, 24.762], [1.449, 2.508, 22.755], [2.868, 0.744, 20.739], [0.289, 4.35, 21.029], [2.819, 4.297, 20.759], [4.289, 7.736, 19.382], [5.286, 4.251, 23.242], [8.363, 6.28, 18.829], [1.753, 2.638, 20.6], [0.367, 9.524, 19.252], [4.171, 2.501, 22.955], [1.445, 9.499, 22.752], [9.094, 4.25, 24.762], [5.28, 0.749, 23.236], [7.983, 4.287, 20.648], [9.415, 7.956, 19.465], [1.402, 4.251, 24.717], [9.434, 8.457, 17.364], [9.419, 6.001, 22.952], [6.477, 10.183, 16.214], [0.685, 5.972, 18.645], [2.935, 2.437, 18.812], [0.224, 3.111, 15.787], [0.72, 3.772, 14.534], [2.878, 9.772, 14.831], [9.375, 9.856, 15.259], [9.401, 4.192, 18.94], [1.845, 6.269, 17.573], [0.371, 2.468, 19.143], [3.045, 6.227, 18.582], [3.777, 3.304, 16.389], [6.008, 8.798, 15.841], [3.2, 2.51, 11.568], [9.826, 9.778, 16.756], [0.811, 10.12, 16.72], [4.063, 4.07, 13.886], [7.057, 1.868, 17.003], [6.934, 7.656, 16.29], [5.685, 2.031, 18.805], [1.951, 5.382, 16.374], [10.017, 3.964, 16.783], [5.475, 5.183, 15.895], [2.259, 5.23, 13.872]]}, "structure_after_r2SCAN": {"cell_angstrom": [10.5, 10.5, 30.0], "elements": "O O Si O O Si O Si Si O O O Si O O O O O O O O O O Si O O O O O Si Si O Si Si O O O O Si O O O O Si Si O Si Si Si O O Si Si O Si O O O Si O O O Si O Si O O Si O O O Si O O Hf O O O Hf O Hf O O O O O O Hf O O Hf O O O O O Hf O Hf O Hf O Hf O Hf Hf O Hf Hf Hf O Hf O O Hf O O Hf O Hf O Hf O O O O O O O O Hf Hf O Hf O O O O Hf O Hf O O O O O O P O O O Gd P O O O P Gd P O O Gd O O O O O Gd", "tags": "101110010000011110111100011001100101111000100010100000101101001000011010121221211211122112111121122211222212222121212122112212211112111222211212111111111111111111111111", "positions_angstrom": [[6.896, 8.074, 11.677], [4.267, 9.809, 8.84], [2.203, 0.041, 13.473], [3.484, 0.808, 16.981], [0.788, 0.75, 13.82], [1.011, 0.326, 6.793], [6.202, 9.382, 6.92], [7.735, 0.583, 11.864], [4.406, 6.244, 7.261], [1.91, 1.123, 5.691], [3.037, 5.492, 7.652], [6.726, 3.792, 5.232], [10.164, 8.204, 6.68], [0.835, 6.101, 10.194], [8.735, 0.585, 13.099], [1.804, 9.454, 12.369], [9.649, 4.015, 10.676], [7.624, 4.59, 7.65], [2.424, 8.643, 10.136], [6.266, 0.031, 12.296], [3.194, 1.227, 13.103], [2.775, 0.921, 10.296], [8.337, 10.475, 7.91], [10.288, 6.881, 9.221], [7.386, 8.302, 8.959], [1.704, 3.822, 9.349], [8.329, 10.022, 10.768], [5.408, 3.419, 7.514], [9.9, 5.67, 8.215], [2.751, 8.305, 11.722], [5.799, 8.974, 12.534], [10.489, 1.35, 7.498], [3.357, 1.663, 6.218], [0.76, 4.504, 10.532], [8.288, 2.269, 6.578], [9.57, 2.014, 15.194], [1.616, 4.087, 11.845], [5.806, 8.65, 14.153], [7.963, 8.438, 10.476], [9.252, 4.658, 5.728], [2.946, 2.609, 7.499], [0.332, 9.541, 6.067], [4.332, 8.718, 11.971], [2.288, 4.052, 7.827], [7.985, 3.82, 6.26], [8.599, 2.178, 9.214], [8.249, 3.19, 10.383], [4.647, 9.438, 7.299], [2.763, 10.087, 9.406], [0.233, 6.815, 6.045], [1.908, 10.267, 8.017], [6.268, 4.406, 8.503], [8.918, 1.454, 7.816], [4.84, 5.424, 5.896], [2.832, 2.334, 16.973], [10.433, 8.205, 8.294], [2.489, 6.889, 12.413], [6.833, 3.994, 9.975], [7.622, 9.087, 7.573], [9.211, 7.396, 10.388], [4.16, 0.255, 6.446], [5.475, 5.844, 8.47], [9.784, 0.673, 14.256], [4.175, 7.852, 7.052], [10.364, 5.351, 6.683], [8.543, 8.26, 6.52], [1.026, 4.237, 6.826], [4.897, 3.781, 15.034], [6.07, 2.694, 15.069], [4.233, 2.712, 5.302], [7.679, 2.169, 11.508], [5.255, 3.833, 5.917], [5.619, 6.341, 18.691], [6.576, 0.808, 24.479], [6.54, 2.766, 20.357], [6.579, 4.307, 24.489], [1.325, 0.806, 24.48], [8.321, 9.829, 19.579], [2.621, 9.548, 24.111], [9.071, 0.472, 17.284], [6.816, 5.988, 20.395], [9.346, 2.555, 22.72], [5.62, 0.811, 20.854], [2.747, 7.725, 20.587], [5.407, 9.496, 18.956], [9.018, 7.807, 24.532], [6.624, 6.054, 22.528], [6.661, 5.837, 17.065], [5.454, 4.37, 20.881], [6.621, 9.557, 22.522], [1.637, 5.917, 20.453], [0.24, 0.794, 20.963], [2.968, 9.429, 18.721], [5.369, 7.763, 20.875], [6.625, 2.564, 22.526], [1.684, 7.719, 16.865], [9.686, 0.873, 19.249], [1.373, 6.052, 22.528], [2.623, 2.551, 24.114], [6.577, 7.808, 24.481], [6.659, 9.422, 20.502], [7.39, 4.071, 17.442], [7.872, 9.554, 24.106], [4.093, 9.55, 22.72], [-0.041, 0.805, 23.006], [7.874, 2.553, 24.11], [4.565, 8.491, 16.419], [7.873, 6.054, 24.113], [2.622, 6.049, 24.115], [-0.042, 7.804, 23.007], [3.766, 7.801, 24.538], [4.189, 0.744, 19.065], [3.771, 4.3, 24.54], [8.159, 2.106, 19.315], [5.207, 7.802, 23.01], [0.173, 7.695, 20.818], [4.096, 6.052, 22.727], [2.689, 9.446, 16.56], [1.325, 7.801, 24.483], [-0.038, 4.305, 23.01], [1.33, 2.333, 16.299], [1.663, 9.519, 20.447], [9.018, 0.802, 24.531], [9.344, 9.556, 22.714], [7.867, 7.727, 20.712], [3.766, 0.796, 24.533], [1.376, 2.561, 22.526], [2.791, 0.805, 20.529], [0.227, 4.401, 20.818], [2.738, 4.353, 20.54], [4.217, 7.789, 19.181], [5.212, 4.304, 23.014], [8.255, 6.342, 18.649], [1.691, 2.691, 20.384], [0.282, 9.569, 19.079], [4.098, 2.554, 22.726], [1.371, 9.552, 22.524], [9.021, 4.302, 24.534], [5.207, 0.802, 23.008], [7.882, 4.347, 20.466], [9.321, 8.012, 19.296], [1.328, 4.304, 24.488], [9.395, 8.462, 17.216], [9.346, 6.054, 22.724], [6.406, 10.193, 16.078], [0.612, 6.032, 18.458], [2.883, 2.496, 18.593], [0.156, 3.124, 15.613], [0.607, 3.797, 14.358], [2.812, 9.682, 14.678], [9.372, 9.83, 15.122], [9.335, 4.247, 18.767], [1.779, 6.303, 17.403], [0.318, 2.486, 18.942], [2.966, 6.28, 18.414], [3.732, 3.302, 16.102], [5.942, 8.808, 15.725], [3.289, 2.565, 11.578], [9.803, 9.779, 16.617], [0.779, 10.142, 16.594], [4.081, 4.056, 13.618], [7.027, 1.891, 16.809], [6.886, 7.682, 16.158], [5.619, 2.073, 18.607], [1.893, 5.371, 16.246], [9.947, 3.96, 16.615], [5.417, 5.205, 15.679], [2.233, 5.242, 13.812]]}, "run_times": ["melt and quench of 2 cells with the learned potential PET-MAD, 64 runs (168 atoms): 2,026 to 5,715 s each on 4 vCPUs (AMD EPYC, Intel Xeon).", "r²SCAN relaxation in VASP, 127 runs (168 atoms): 1,042 to 12,945 s each on 16 vCPUs (AMD EPYC, Intel Xeon).", "HSE06 single point in VASP, 4 runs (168 atoms): 2,112 to 3,821 s each on 16 vCPUs (AMD EPYC)."]}